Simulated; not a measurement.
{"formula": "Sr3Pd2Ge3", "space_group": "Cmcm", "property": "Bader charges", "method": {"name": "r²SCAN, with Bader's analysis of the density", "program": "our DFT code", "known_error": "In our tests on over 100 crystals, our DFT code's and VASP's mean charges of an element differed by 0.01 e in the median, and by about 0.3 e at most, in perchlorates, where our DFT code's match a calculation with all the electrons."}, "notes": ["Sites are numbered by element in the order of the structure's list, and are given only where an element's atoms differ by 0.05 e or more.", "A Bader charge is not an oxidation state: in a salt it's usually smaller, and in an alloy it also counts how the atoms share the space.", "Our own script averages the atoms' charges, and gives any maximum of the density on a bond between two like atoms of a non-metal or metalloid to those atoms.", "Electrons between the atoms, as in an electride, count as an atom's unless the density has a maximum there."], "values": {"mean_charges_e": {"Sr": 1.34, "Pd": -0.93, "Ge": -0.72}, "charges_of_unlike_sites_e": {"Ge1": -1.28, "Ge2": -0.45}, "mean_basin_volumes_Å3": {"Sr": 20.0, "Pd": 25.1, "Ge": 28.1}}, "structure": {"cell": {"a": 4.476, "b": 11.366, "c": 15.296}, "sites": [["Sr", "4c", 0, 0.1358, 0.25], ["Sr", "8f", 0, 0.4228, 0.1087], ["Pd", "8f", 0, 0.2868, 0.5982], ["Ge", "4c", 0, 0.8315, 0.25], ["Ge", "8f", 0, 0.144, 0.0385]], "relaxed_in": "r²SCAN", "starting_structure": "a calculated one from the Alexandria database"}, "ground_state": {"method": "r²SCAN", "program": "our DFT code", "energy_above_hull_meV_per_atom": 101, "magnetic_order": "none"}, "run_times": {"this_property": ["Our DFT code, r²SCAN single point with Bader charges (16 atoms, 288 k-points): 23 s on 16 vCPUs (Intel Xeon)."]}}